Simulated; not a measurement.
{"property": "capture of carriers at a defect's level", "host": "wurtzite AlN", "formula": "AlN", "space_group": "P6_3mc", "defect": "Ge on a site of Al next to Zr on a site of Al", "symbol": "Ge_Al–Zr_Al", "level": "(+1/0)", "method": "Every value is calculated by DFT, and not measured, in our plane-wave PAW DFT code. Each is under its method's name: the screened hybrid HSE06; DD-r²SCAN, which is r²SCAN with a share of 1/ε∞ = 0.236 of unscreened exact exchange; the middle-range hybrid HISS; or plain r²SCAN, whose gap is too narrow. The cell has 160 sites, on r²SCAN's lattice, with one mean-value k-point and smooth cutoffs centred on 480 eV (HSE06 and HISS) and 510 eV (DD-r²SCAN and r²SCAN). Each charge's start came from a search of many sites, shapes and spins in r²SCAN and HSE06, on an earlier build. HSE06 relaxed those starts. To find two states that a downhill path joins, one charge's structure is then given the other charge and relaxed. Each method relaxed both states at those spins, and followed each along the line through the minima, with closed shells kept unpolarised. Lower electronic states were searched for at both minima's structures, and not at the other points. The points take a looser SCF tolerance than the default, which moved a test's energy by under 0.2 meV. Where the carrier leaves its orbital on the defect, the difference of the two curves is extended as a straight line. Levels have Kumagai and Oba's correction (Phys. Rev. B 89, 195205), and count from that method's own band edges. The ions beyond the cell are added, as a second vibration that a point charge displaces, to the relaxation energies, Huang–Rhys factors, light, barriers and cross-sections. Cross-sections follow Alkauskas, Yan and Van de Walle (Phys. Rev. B 90, 075202), on each method's anharmonic curves. All take HSE06's electron–phonon coupling with the bands within 26 meV of the edge, uncorrected for the cell's charge, and a point charge's Sommerfeld factor at HSE06's harmonic mean mass. That analysis is by our own code. There is no spin–orbit coupling, dispersion term, vibrational entropy or narrowing of the gap by vibrations.", "lab_check": {"result": "This kind missed most of the marks that were set before it was compared with measurements. Only its levels passed. The figures are HSE06's, mostly for Si, Ge and GaN, and no gate oxide or silicon nitride was checked.", "levels": "Passed in HSE06 and DD-r²SCAN, and missed in the other two. 55 of 57 were found, and missed by 0.13 eV on average (10% of the gap), and by up to 0.67. DD-r²SCAN's missed by 0.13, HISS's by 0.18 and r²SCAN's by 0.28. Differences within a host missed by 0.14 eV, which is 90% of their mean size, though those over 0.2 eV had the right sign in 93% of pairs. The only three in oxides (Ga₂O₃ and ZnO) were all about 0.4 eV too shallow (34 to 71% of their depth). HSE06's gaps of GaN and AlN are 8% too narrow, and the other hybrids' 5 to 16% too wide. Oxides' gaps may be further off.", "relaxation_energies": "Missed. 20 were too large by 0.17 eV on average (53% of the measured mean), as an offset and not a factor, and the other hybrids' were larger still. In GaN about 0.07 eV of that comes from how the measured ones are defined. Changes within a host were good to 28%, and those over 0.1 eV had the right sign in 96% of pairs. Ten phonon energies were 37% too low, largely as they leave out the ions beyond the cell.", "light": "Missed. All 16 energies were too low, by 0.45 eV on average (17%; DD-r²SCAN's missed by 12% and HISS's by 11%) and by up to 1.3 in ZnO, though changes over 0.2 eV within a host all had the right sign. Ten widths in GaN were within 11% on average, but their order was unreliable.", "cross_sections": "Missed badly. 30 of 44 got a value. The 16 that release under three times their relaxation energy were off by a median factor of 10, and by up to 10⁵. The other 14 were off by a median factor of about 6,000, and by up to 10¹⁰ or more, nearly all too low, as were all 7 at attractive centres.", "barriers": "Missed. The cross-sections' own had a value for only 11, which missed by 0.02 eV on average, or as much as their size. Of the 16 classical barriers on the curves, 8 were under 0.1 eV, and the rest were 0.12 to 2.3 eV. So a high barrier or a small cross-section here doesn't show that the real capture is slow."}, "known_error": "A random sample, of 69 levels of 25 defects, was repeated in HSE06 in a cell about twice as large, at one k-point. In gaps over 2 eV the levels moved by 0.3% of the gap on average, the relaxation energies by 1.5% of their mean and the barriers by 5% of theirs. In narrower gaps those were 1.3%, 7% and 27%, the last mostly in a few cases. Cross-sections typically moved under twofold, but at worst by over 10⁵ (in Ge). By the later, fuller set of those repeats, about one in nine distances between the minima, and one in seven Huang–Rhys factors, moved by 10% or more. Searching 26 crossings in all coordinates changed their barriers by about 20% of their mean, and lowered 5 by over 0.1 eV. In a small cell, VASP's HSE06 repeated 172 sums of the two relaxation energies to 0.3% of their mean in the wider gaps, and to 0.5% in the narrower. In one more it ended in another electronic state, and was 55% higher. A barrier that rests on an extended curve is rough. Searching 61 defects again, with three times the random moves, found a lower state at 7 of their 183 stable charges (4%).", "definitions": "Q is the mass-weighted distance along the straight line from the higher charge's minimum (x = 0) to the lower's (x = 1). A charge's relaxation energy is its energy at the other's structure above its own minimum. Its phonon energy is from the cell's curvature along Q about that minimum, and its Huang–Rhys factor counts the phonons in its relaxation. A barrier on the curves is the least classical energy at which the two states meet, with the carrier at its band's edge. Tunnelling or a crossing off the line can make a real activation energy far lower, and a repulsive centre's field adds to it. Marcus's is (released − λ)²/4λ, for the mean relaxation energy λ, where the two are within twofold. A capture is inverted if it releases more than the final charge's relaxation energy. Light's energies are vertical ones, between the level and that band's edge. They're given where they lie in the gap and both charges keep the carrier on the defect, and don't show that it glows. A width is at half height, for a Gaussian. It takes one vibration along the line for all those in the cell, and so is narrower than they would give wherever soft and stiff ones both take part. A cross-section is for direct capture by many phonons alone, into one final structure, and is the coefficient over √(3kT/m), with the density-of-states mass. It leaves out capture through excited or hydrogen-like states, other vibrations, Auger capture and light, so a real one can be far larger. The carrier is taken to be in its band, though many oxides trap holes by themselves. A host's atom between the sites, with an empty site beside it, has sometimes just swung aside by about 1 Å, with its bonds whole. A small v is a vacancy.", "notes_with_values_in_HSE06_unless_they_name_another_method": ["Some of these results are doubtful; see the notes after them."], "band_gap_eV": {"HSE06": 5.59, "DD-r²SCAN": 6.65, "HISS": 6.62, "r²SCAN": 4.91}, "level_above_valence_band_eV": {"HSE06": 5.08, "DD-r²SCAN": 5.75, "HISS": 5.75, "r²SCAN": 4.52}, "distance_between_the_minima_u½Å": {"HSE06": 1.38, "DD-r²SCAN": 1.47, "HISS": 1.38, "r²SCAN": 1.39}, "longest_move_of_an_atom_Å": {"HSE06": 0.1, "DD-r²SCAN": 0.1, "HISS": 0.11, "r²SCAN": 0.09}, "part_of_each_relaxation_energy_from_ions_beyond_the_cell_eV": 0.2, "states": [{"charge": 1, "net_spin_μB": 1, "structure_in_HSE06": "One Zr lies on a 4-fold site of Al, with 5 N at 2.04 to 2.71 Å. One Ge lies on a 4-fold site of Al, with 4 N at 1.85 to 1.89 Å. Those two atoms are 3.35 Å apart.", "relaxation_energy_eV": {"HSE06": 0.61, "DD-r²SCAN": 0.69, "HISS": 0.66, "r²SCAN": 0.6}, "phonon_energy_meV": {"HSE06": 43, "DD-r²SCAN": 43, "HISS": 45, "r²SCAN": 41}, "Huang_Rhys_factor": {"HSE06": 12.0, "DD-r²SCAN": 13.0, "HISS": 12.0, "r²SCAN": 11.0}}, {"charge": 0, "net_spin_μB": 0, "structure_in_HSE06": "One Zr lies 0.37 Å from a 4-fold site of Al, with 5 N at 2.05 to 2.68 Å. One Ge lies on a 4-fold site of Al, with 4 N at 1.84 to 1.90 Å. Those two atoms are 3.45 Å apart.", "relaxation_energy_eV": {"HSE06": 0.54, "DD-r²SCAN": 0.6, "HISS": 0.6, "r²SCAN": 0.52}, "phonon_energy_meV": {"HSE06": 40, "DD-r²SCAN": 40, "HISS": 43, "r²SCAN": 38}, "Huang_Rhys_factor": {"HSE06": 10.0, "DD-r²SCAN": 12.0, "HISS": 11.0, "r²SCAN": 10.0}}], "electron_capture": {"reaction": "Ge_Al–Zr_Al(+1) + e⁻ → Ge_Al–Zr_Al(0)", "centre": "attractive", "energy_released_eV": {"HSE06": 0.51, "DD-r²SCAN": 0.9, "HISS": 0.87, "r²SCAN": 0.39}, "barrier_on_the_curves_eV": {"HSE06": 0.0, "DD-r²SCAN": 0.05, "HISS": 0.03, "r²SCAN": 0.01}, "Marcus's_barrier_eV": {"HSE06": 0.0, "DD-r²SCAN": 0.03, "HISS": 0.02, "r²SCAN": 0.01}, "emitted_light_eV": {"DD-r²SCAN": 0.3, "HISS": 0.26}, "absorbed_light_that_frees_the_carrier_eV": {"HSE06": 1.12, "DD-r²SCAN": 1.59, "HISS": 1.53, "r²SCAN": 0.99}, "direct_multiphonon_cross_section_at_300_K_cm²": {"HSE06": 8e-14, "DD-r²SCAN": 3.7e-14, "HISS": 4.1e-14, "r²SCAN": 6.6e-14}, "its_range_among_the_hybrids_in_decades": 0.3, "in_HSE06": {"coupling_eV_per_u½Å": 0.05, "coupling_taken_at": "Ge_Al–Zr_Al(0)", "Sommerfeld_factor_at_300_K": 11.0, "coefficient_at_300_K_cm³_per_s": 1.7e-06, "cross_section_cm²": {"150 K": 1.7e-13, "450 K": 4.9e-14}, "its_activation_energy_near_300_K_eV": -0.03}}, "hole_capture": {"reaction": "Ge_Al–Zr_Al(0) + h⁺ → Ge_Al–Zr_Al(+1)", "centre": "neutral", "energy_released_eV": {"HSE06": 5.08, "DD-r²SCAN": 5.75, "HISS": 5.75, "r²SCAN": 4.52}, "barrier_on_the_curves_eV": {"HSE06": "over 2.5", "DD-r²SCAN": "over 2.5", "HISS": "over 2.5", "r²SCAN": "over 2.5"}, "Marcus's_barrier_eV": {"HSE06": "over 2.5", "DD-r²SCAN": "over 2.5", "HISS": "over 2.5", "r²SCAN": "over 2.5"}, "emitted_light_eV": {"HSE06": 4.47, "DD-r²SCAN": 5.06, "HISS": 5.09, "r²SCAN": 3.92}, "its_width_at_0_K_eV": {"HSE06": 0.48, "DD-r²SCAN": 0.5, "HISS": 0.5, "r²SCAN": 0.48}, "absorbed_light_that_frees_the_carrier_eV": {"DD-r²SCAN": 6.34, "HISS": 6.35}, "doubts_on_the_cross_section": "In HSE06 the capture releases over three times its relaxation energy, where one vibration gives far too little, and other routes usually take over. The coupling along the line is very weak, as it is where symmetry forbids it, so other vibrations, or a band just past the edge, may carry the capture.", "direct_multiphonon_cross_section_at_300_K_cm²": {"HSE06": "under 1e-24", "DD-r²SCAN": "under 1e-24", "HISS": "under 1e-24", "r²SCAN": "under 1e-24"}, "in_HSE06": {"coupling_eV_per_u½Å": 0.0023, "coupling_taken_at": "Ge_Al–Zr_Al(+1)", "Sommerfeld_factor_at_300_K": 1.0}}, "agreement_between_methods": {"the_level_lies": {"in the gap's upper half": "HSE06, DD-r²SCAN, HISS and r²SCAN"}, "the_lower_barrier_on_the_curves_is": {"the electron's": "HSE06, DD-r²SCAN, HISS and r²SCAN"}, "the_electron's_capture_is": {"not inverted": "HSE06 and r²SCAN", "inverted": "DD-r²SCAN and HISS"}, "the_hole's_capture_is": {"inverted": "HSE06, DD-r²SCAN, HISS and r²SCAN"}, "range_of_λ_among_the_hybrids_as_percent_of_its_mean": 10}, "atoms_in_HSE06": {"orbital_that_takes_the_carrier": "By Löwdin's projections at x = 0.5 and one k-point, which can make like atoms differ, it has 62% on Zr1 (mostly d), and 4% on the half of the atoms that is furthest from the defect.", "bonds_and_near_distances_that_change_most_Å_from_+1_to_0": ["N7–Zr1 2.138 → 2.220", "N1–Zr1 2.237 → 2.304", "Al2–N9 1.872 → 1.912", "Al1–N10 1.873 → 1.912", "N8–Al3 1.973 → 1.942", "N8–Zr1 2.709 → 2.683"], "columns": "atom | place at x = 0, in Å from the defect's middle | move to x = 1, in Å | moments at x = 0 and 1, in μB | Bader charges likewise", "nearest_atoms": ["Zr1 | 0.00 0.95 -1.38 | 0.00 0.08 -0.06 | 0.58 0.00 | 1.99 1.63", "Ge1 | 0.00 -0.95 1.38 | 0.00 -0.01 0.00 | 0.03 0.00 | 2.11 2.08", "N1 | 0.00 0.82 0.85 | 0.00 -0.02 0.00 | 0.03 0.00 | -2.10 -2.11", "N2 | -1.54 -1.84 0.78 | -0.01 -0.01 0.01 | 0.00 0.00 | -2.21 -2.22", "N3 | 1.54 -1.84 0.78 | 0.01 -0.01 0.01 | 0.00 0.00 | -2.21 -2.22", "N4 | 0.00 -0.96 3.26 | 0.00 -0.01 0.01 | 0.01 0.00 | -2.22 -2.24", "N5 | 1.78 1.85 -1.80 | 0.05 0.00 -0.04 | 0.01 0.00 | -2.31 -2.36", "N6 | -1.78 1.85 -1.80 | -0.05 0.00 -0.04 | 0.01 0.00 | -2.31 -2.36", "N7 | 0.00 -1.15 -1.76 | 0.00 -0.02 0.04 | 0.04 0.00 | -2.35 -2.40", "N8 | 0.00 0.86 -4.09 | 0.00 0.01 -0.03 | 0.01 0.00 | -2.47 -2.50", "Al1 | 1.60 3.59 -1.11 | -0.04 -0.04 0.04 | 0.03 0.00 | 2.48 2.46", "Al2 | -1.60 3.59 -1.11 | 0.04 -0.05 0.04 | 0.03 0.00 | 2.48 2.46", "Al3 | 0.00 0.85 -6.06 | 0.00 0.00 0.00 | 0.00 0.00 | 2.48 2.48", "N9 | -3.13 4.47 -1.71 | 0.02 -0.01 0.02 | 0.00 0.00 | -2.48 -2.48", "N10 | 3.14 4.47 -1.71 | -0.02 -0.01 0.01 | 0.00 0.00 | -2.48 -2.48"]}, "curves_in_HSE06": {"columns": "x | Q in u½Å | the cell's energy in eV above its own minimum, of Ge_Al–Zr_Al(+1) | of Ge_Al–Zr_Al(0). Brackets mark a point that the curve leaves out, as one charge's electrons are changing their state there or before it, and a dash one that wasn't obtained.", "points": ["-2.65 | -3.65 | 2.687 | –", "-1.87 | -2.58 | 1.369 | –", "-1.22 | -1.67 | 0.596 | (1.499)", "-0.58 | -0.80 | 0.138 | 0.822", "0.00 | 0.00 | 0.000 | 0.343", "0.25 | 0.34 | 0.026 | 0.196", "0.50 | 0.69 | 0.103 | 0.088", "0.75 | 1.03 | 0.232 | 0.022", "1.00 | 1.38 | 0.415 | 0.000", "1.63 | 2.24 | 1.108 | 0.147", "2.26 | 3.12 | 2.154 | 0.609", "2.90 | 3.99 | 3.545 | 1.407", "3.56 | 4.90 | 5.353 | 2.605"]}, "host_crystal": {"primitive_cell_Å": ["3.1071 0.0000 0.0000", "-1.5536 2.6908 0.0000", "0.0000 0.0000 4.9789"], "supercell_matrix": [[-4, 0, 0], [1, -2, 2], [2, 5, 0]], "nearest_image_Å": 12.4, "means_over_directions_in_r²SCAN": {"optical_permittivity": 4.24, "static_permittivity": 8.23, "mean_longitudinal_optical_phonon_meV": 113}, "masses_of_one_band_and_valley_in_HSE06": {"electron": {"density_of_states": 0.3, "harmonic_mean": 0.3}, "hole": {"density_of_states": 1.6, "harmonic_mean": 0.64}}}, "notes_on_the_results": {"notes_with_values_in_HSE06_unless_they_name_another_method": ["Ge_Al–Zr_Al(+1) is never the lowest charge (a negative U), by at least 0.03 eV: +2 and 0 are equal at 3.89 eV from the valence band's edge.", "This Ge_Al–Zr_Al(0) lies 1.22 eV above the lowest that was found at that charge, and so is metastable. The level between the two charges' lowest states is at 3.87 eV from the valence band's edge.", "At its own structure Ge_Al–Zr_Al(0) has a lower electronic state than the one whose values are given: by 0.02 eV in HSE06 (net spin 0 μB), 0.08 eV in DD-r²SCAN (net spin 0 μB), 0.06 eV in HISS (net spin 0 μB) and 0.03 eV in r²SCAN (net spin 0 μB).", "At the other charge's structure Ge_Al–Zr_Al(0) has a lower electronic state than the one whose values are given: by 0.21 eV in HSE06 (net spin 2 μB), 0.31 eV in DD-r²SCAN (net spin 2 μB), 0.30 eV in HISS (net spin 2 μB) and 0.17 eV in r²SCAN (net spin 2 μB)."]}, "run_times": ["HSE06 relaxation and search for lower electronic states in our DFT code, 4 runs (160 atoms): 17 to 237 s each on one H100.", "HSE06 in our DFT code: both charges' relaxations, the points of both curves, and the searches for lower electronic states (160 atoms): 393 s on one H100.", "HSE06 relaxation of the perfect supercell, and band edges in the primitive cell, in our DFT code (160 atoms): 16 s on one H200.", "HSE06 electron–phonon couplings with the band edges in our DFT code (160 atoms): 88 s on one H100.", "DD-r²SCAN in our DFT code: both charges' relaxations, the points of both curves, and the searches for lower electronic states (160 atoms): 478 s on one H100.", "DD-r²SCAN relaxation of the perfect supercell, and band edges in the primitive cell, in our DFT code (160 atoms): 17 s on one H200.", "HISS in our DFT code: both charges' relaxations, the points of both curves, and the searches for lower electronic states (160 atoms): 448 s on one H100.", "HISS relaxation of the perfect supercell, and band edges in the primitive cell, in our DFT code (160 atoms): 34 s on one H200.", "r²SCAN in our DFT code: both charges' relaxations, the points of both curves, and the searches for lower electronic states (160 atoms): 1,728 s on 32 vCPUs (Intel Xeon 6975P-C).", "r²SCAN relaxation of the perfect supercell, and band edges in the primitive cell, in our DFT code (160 atoms): 12 s on one H200."]}